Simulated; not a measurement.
{"formula": "HfTi2GaC", "space_group": "P4/mmm", "property": "orbital make-up of the electronic states", "method": {"name": "r²SCAN, with Löwdin's projections of the states", "program": "our DFT code", "known_error": "In our tests on 61 crystals, our DFT code and VASP agreed within 0.05 eV on a centre and 1 point on a share nine times in ten, but another choice of orbitals often changes a share by 10 to 60% of itself, and typically moves a centre by 0.1 eV, or by 0.3 for an early metal's d and 0.7 for a metal's p."}, "notes": ["Our DFT code projects the states on free atoms' orbitals, made orthogonal by Löwdin's method, and our own script averages over energy, so counts and shares are approximate.", "A shell's centre is the mean energy of the middle 80% of its filled states, over all its element's atoms, and its marks are the means around their 10% and 90% points. Its count includes its share of the bonds, so a formally empty shell has one too.", "Energies are from the Fermi level, and states are counted down to −17 eV. A shell may have gaps between its marks, so its centre is a mean and needn't be a level. Weight in a distant band can pull a mark far out, and the centre too.", "Densities of states are of both spins, and are converged to about 5%, except beside narrow peaks and in dips. Those at the Fermi level are averaged over about 0.1 eV, so beside a steep edge they take in its tail.", "The rest of the states lies in shells that aren't named, such as most elements' outer s, or in no orbital, as between the atoms. Most metals' empty p shells aren't projected on, so their neighbours' counts and shares take in part of that weight.", "These states are calculated without spin–orbit coupling, which would split Hf 5d."], "caution": "The crystal's structure or ground state is in some doubt; see the notes after the results.", "structure": {"cell": {"a": 4.151, "c": 4.46}, "sites": [["Hf", "1a", 0, 0, 0], ["Ti", "2e", 0, 0.5, 0.5], ["Ga", "1c", 0.5, 0.5, 0], ["C", "1b", 0, 0, 0.5]], "relaxed_in": "r²SCAN", "starting_structure": "a calculated one from the Alexandria database"}, "values": {"filled_shells": {"Hf 5d": {"electrons_per_atom": 3.1, "centre_eV": -2.81, "lower_mark_eV": null, "upper_mark_eV": -0.5}, "Ti 3d": {"electrons_per_atom": 2.8, "centre_eV": -2.13, "lower_mark_eV": -6.0, "upper_mark_eV": -0.3}, "Ga 4s": {"electrons_per_atom": 1.2, "centre_eV": -7.08, "lower_mark_eV": -7.9, "upper_mark_eV": -4.9}, "Ga 4p": {"electrons_per_atom": 2.6, "centre_eV": -2.55, "lower_mark_eV": -4.9, "upper_mark_eV": -1.8}, "C 2p": {"electrons_per_atom": 3.4, "centre_eV": -3.89, "lower_mark_eV": -5.5, "upper_mark_eV": -2.5}}, "states_at_the_fermi_level_per_eV_per_atom": 0.53, "mean_states_per_eV_per_atom_in_ranges_from_the_fermi_level": {"−1.5 to 0 eV": 0.42, "−0.3 to 0 eV": 0.64, "0 to 0.3 eV": 0.51, "0 to 1.5 eV": 0.84}, "shares_at_the_fermi_level_percent": {"Ti 3d": 69, "Hf 5d": 22, "Ga 4p": 2, "C 2p": 2, "the rest": 5}, "states_at_the_fermi_level_per_eV_per_atom_of_its_element": {"Hf 5d": 0.59, "Ti 3d": 0.91, "Ga 4s": 0.004, "Ga 4p": 0.051, "C 2p": 0.042}}, "ground_state": {"method": "r²SCAN", "program": "our DFT code", "energy_above_hull_meV_per_atom": 109, "magnetic_order": "ferromagnetic", "kind_of_order_is_decided_in_this_method": false}, "notes_on_the_results": {"notes": ["Part of Hf 5d lies far down, among the s bands, which pull its lower mark down to −7.5 eV, so that isn't given as a value.", "Within 1.5 eV of the Fermi level the density of states, per eV and atom and averaged over about 0.1 eV, is highest (1.13) at +0.75 eV. Within 1.5 eV of the Fermi level it is lowest (0.20) at −1.30 eV.", "The remaining notes are on the crystal's structure and ground state.", "The magnetic order is undecided, since the lowest states are too close to rank with confidence. DFT often gives a metal weak moments that the real one lacks, so this one's may not be real."]}, "run_times": {"this_property": ["Our DFT code, r²SCAN single point with density of states (5 atoms, 648 k-points, 3,840-point k-mesh for the density of states, spin-polarised): 19 s on 16 vCPUs (AMD EPYC)."]}}